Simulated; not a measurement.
{"formula": "Cs2Bi2PuS6", "space_group": "C2/m", "property": "Bader charges", "method": {"name": "r²SCAN+rVV10, with Bader's analysis of the density", "program": "our DFT code", "known_error": "In our tests on over 100 crystals, our DFT code's and VASP's mean charges of an element differed by 0.01 e in the median, and by about 0.3 e at most, in perchlorates, where our DFT code's match a calculation with all the electrons."}, "notes": ["A Bader charge is not an oxidation state: in a salt it's usually smaller, and in an alloy it also counts how the atoms share the space.", "Our own script averages the atoms' charges, and gives any maximum of the density on a bond between two like atoms of a non-metal or metalloid to those atoms.", "The values leave out spin–orbit coupling.", "The remaining notes are on the crystal's structure and ground state.", "A partly filled 5f shell has several states in r²SCAN, and a calculation can end in one that is up to 0.1 eV per atom above the lowest, with another gap and another ranking of the magnetic orders.", "r²SCAN puts the filled 5f levels of plutonium too high and the empty ones too low, so the real gap may be much wider than r²SCAN's.", "r²SCAN+rVV10 can choose the wrong magnetic order, or give one to a crystal that really has none."], "caution": "The crystal's structure or ground state is in some doubt; see the notes after the results.", "structure": {"cell": {"a": 7.026, "b": 12.159, "c": 8.56, "beta": 106.59}, "sites": [["Cs", "4g", 0, 0.1704, 0], ["Bi", "4h", 0, 0.3326, 0.5], ["Pu", "2c", 0, 0, 0.5], ["S", "4i", 0.2545, 0, 0.3158], ["S", "8j", 0.2246, 0.1602, 0.685]], "relaxed_in": "r²SCAN+rVV10", "starting_structure": "a calculated one from the Alexandria database"}, "values": {"mean_charges_e": {"Cs": 0.82, "Bi": 1.38, "Pu": 1.96, "S": -1.06}, "mean_basin_volumes_Å3": {"Cs": 37.6, "Bi": 22.1, "Pu": 19.0, "S": 32.3}}, "ground_state": {"method": "r²SCAN+rVV10", "program": "our DFT code", "energy_above_hull_meV_per_atom": 2, "magnetic_order": "antiferromagnetic"}, "notes_on_the_results": {"notes": ["The basins leave out 5% of the cell, where the density is under 0.001 electrons per bohr³.", "The remaining notes are on the crystal's structure and ground state.", "The ground state's moments on plutonium are the spins alone, without the orbital moments that spin–orbit coupling brings. The real moments on plutonium, and their order, may be quite different, or they may vanish.", "The spins lie 7.0 Å or more apart and hardly couple, so they would be paramagnetic at all but the lowest temperatures."]}, "run_times": {"this_property": ["Our DFT code, r²SCAN+rVV10 single point with Bader charges (22 atoms, 72 k-points, spin-polarised): 2.7 min on 16 vCPUs (Intel Xeon)."]}}